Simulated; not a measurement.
{"formula": "KTl2MoF6", "space_group": "Fm-3m", "property": "refractive index and optical absorption", "method": {"name": "r²SCAN+U by independent particles, moved to HSE06's gap, without excitons, local fields, phonons or spin–orbit coupling", "program": "dft", "known_error": "We have no test on magnets, and in our tests on 54 other crystals with direct gaps over 1.2 eV, it missed the refractive index measured below the gap by 3% on average."}, "notes": ["Those differ slightly, which adds to the error of any difference between the runs, and can by itself fail a check.", "Spin–orbit coupling, which is left out, may change the gap and this spectrum.", "The onsets share the error of HSE06's gap. In our one test on a magnet of a 4d or 5d metal HSE06's gap was about 2 eV wider than the measured one, and in 44 magnetic insulators of 3d metals it missed by 0.7 eV on average.", "The remaining notes are on the crystal's structure and ground state.", "The gap in r²SCAN+U may be too narrow, but a U on Mo or W can also open a gap in a crystal that is really a metal.", "r²SCAN+U can choose the wrong magnetic order, or give one to a crystal that really has none."], "caution": "Some of these results are doubtful; see the notes after them.", "values": {"refractive_index_at_long_wavelengths": 1.73, "electronic_permittivity": 3.01, "refractive_index_at_589_nm": 1.77, "abbe_number": null, "onset_of_direct_absorption_at_1_per_μm_eV": 4.17, "onset_above_band_gap_eV": 1.83, "onset_of_direct_absorption_at_10_per_μm_eV": 5.32, "direct_absorption_at_589_nm_per_μm": 0, "efficiency_of_an_ideal_solar_cell_0.5_μm_thick_by_direct_absorption_percent": 2.3}, "structure": {"cell": {"a": 9.056}, "sites": [["K", "4a", 0, 0, 0], ["Tl", "8c", 0.25, 0.25, 0.25], ["Mo", "4b", 0.5, 0.5, 0.5], ["F", "24e", 0.2731, 0, 0]], "relaxed_in": "r²SCAN+U (U = 2.7 eV on Mo)", "starting_structure": "a measured one from the Crystallography Open Database"}, "ground_state": {"method": "r²SCAN+U", "program": "dft", "energy_above_hull_meV_per_atom": 14, "magnetic_order": "ferromagnetic", "kind_of_order_is_decided_in_this_method": false}, "notes_on_the_results": {"notes": ["Every transition is moved down by 0.05 eV, which makes the least direct gap 2.33 eV, as in HSE06. That is also its band gap.", "The transition across r²SCAN+U's least direct gap, at X, is forbidden or nearly so: its Kane energy 2|p|²/m is under 0.01 eV. The first transition at that point whose mean Kane energy is 1 eV or more lies 2.74 eV higher.", "Direct absorption that is under 1 per μm, but can still matter in a thick piece, begins at the least direct gap of 2.33 eV.", "Up to 9 eV, the mean ε₂, smoothed, has peaks of 4.0 at 7.1 eV and 4.0 at 8.0 eV.", "The index rises by 0.0309 from 656 to 486 nm, for an Abbe number of 25.0, which doesn't count, since the crystal absorbs at or near those wavelengths.", "Sunlight (AM1.5G) offers 8.4 mA/cm² above the band gap of 2.33 eV, of which a film 500 nm thick on a mirror, with no reflection at its front, absorbs 1.3. With only the radiative loss of a perfect absorber with that gap, a film's efficiency would be 2.3%.", "In a magnet one shift for all transitions is crude, and those within an ion's own shell, which colour many such crystals, are missing. With Tl, spin–orbit coupling could lower the edge by anything from almost nothing to about 1.2 eV, depending on which states form it. If p, d or f levels of Tl form a band edge, spin–orbit coupling mixes them, which can brighten a weak or forbidden transition, though not one that parity forbids.", "The remaining notes are on the crystal's structure and ground state.", "The magnetic order is undecided, since the lowest states are too close to rank with confidence."]}, "run_times": {"this_property": ["HSE06 single point (10 atoms, 4×4×4 k-mesh, spin-polarised): 11 s on 16 vCPUs (AMD EPYC).", "PBEsol+U single point (10 atoms, 16 k-points, spin-polarised): 6 s on 4 vCPUs (AMD EPYC).", "HSE06 single point (10 atoms, 4×4×4 k-mesh, spin-polarised): 26 s on 16 vCPUs (AMD EPYC).", "r²SCAN+U single point with independent-particle optics, 2 runs (10 atoms, 6×6×6 k-mesh, spin-polarised): 23 s (1 k-point for the optics, 22 empty bands) and 1.7 min (42 empty bands) on 4 vCPUs (AMD EPYC).", "Together these used 19 vCPU-minutes."]}}